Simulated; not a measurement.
{"formula": "SnSeS", "space_group": "P3m1", "property": "relaxed structure and formation energy", "method": {"name": "r²SCAN+rVV10", "program": "dft", "known_error": "On layered crystals in our tests, it missed measured formation enthalpies by 0.08 eV per atom and volumes by 1.9% on average. Its competing phases and elements may have used any of our builds. Put on one zero, their energies agreed within 0.13 meV per atom in nine of ten, but about one magnetic run in fifty ended in another state."}, "notes": ["A learned potential took the relaxation's first steps, and DFT finished it. No distortion of lower symmetry was looked for, except any that an order of spins or orbitals brings, so the crystal may be unstable against one.", "The values with spin–orbit coupling rest on a further run, with no atom moved. All the others leave it out.", "The hull is built from a list of measured and predicted phases of these elements, in the same method. Most of those were relaxed by a learned potential and then loosely by DFT, which in a few left the potential's cell as it was.", "The formation energy is relative to grey Sn, trigonal Se and orthorhombic S₈.", "The relaxed crystal is itself among the listed phases, one from the Materials Project.", "The gap in r²SCAN+rVV10 is typically 20 to 30% too narrow, by our tests.", "With spin–orbit coupling a gap in r²SCAN+rVV10 is usually too narrow, so it needn't be nearer the real one than the gap without."], "structure": {"cell": {"a": 3.744, "c": 6.097}, "sites": [["Sn", "1a", 0, 0, 0], ["Se", "1b", "1/3", "2/3", 0.2611], ["S", "1c", "2/3", "1/3", 0.7624]], "relaxed_in": "r²SCAN+rVV10", "before_relaxation": {"source": "a calculated one from the Materials Project", "space_group": "P3m1", "cell": {"a": 3.76, "c": 6.364}, "sites": [["Sn", "1a", 0, 0, 0], ["Se", "1b", "1/3", "2/3", 0.2499], ["S", "1c", "2/3", "1/3", 0.773]]}}, "values": {"formation_energy_eV_per_atom": -0.469, "energy_above_hull_meV_per_atom": 14, "cohesive_energy_eV_per_atom": 3.55, "band_gap_eV": 1.2, "gap_is_direct": false, "least_direct_gap_eV": 1.74, "density_g_per_cm3": 5.15, "volume_Å3_per_atom": 24.67, "magnetic_order": "none", "formation_energy_with_spin_orbit_eV_per_atom": -0.463, "band_gap_with_spin_orbit_eV": 1.08, "least_direct_gap_with_spin_orbit_eV": 1.7, "dimensions_of_bonding": 2, "is_polar": true, "nearest_neighbours_Å": {"Sn–S": 2.6, "Sn–Se": 2.68}, "neighbours": {"Sn": "3 S at 2.60 Å and 3 Se at 2.68 Å [SnS₃Se₃ octahedron]", "Se": "3 Sn at 2.68 Å", "S": "3 Sn at 2.60 Å"}, "shortest_distances_of_other_pairs_Å": {"Sn–Sn": 3.74}, "lowest_mixture_of_other_formulas": [{"formula": "SnS2", "space_group": "P-3m1", "share_of_atoms": 0.5, "formation_energy_eV_per_atom": -0.521, "structure_is_from": "the Materials Project"}, {"formula": "SnSe2", "space_group": "P-3m1", "share_of_atoms": 0.5, "formation_energy_eV_per_atom": -0.443, "structure_is_from": "the Materials Project"}], "energy_above_that_mixture_meV_per_atom": 14}, "measured": ["Measured on SnSSe (alloy, P-3m1): band gap 1.59 eV (nanostructure, diffuse reflectance)."], "notes_on_the_results": {"notes": ["Through its 3 Se and 3 S, Sn shares edges with 6 Sn.", "The strongest bonds, judged by their lengths, form layers, and the shortest contact between those is Se–S at 3.74 Å.", "Another structure of this formula, one from OQMD in space group Pmn2_1, lies 9 meV per atom below the crystal. That structure has a formation energy of −0.477 eV per atom and 24.8 Å³ per atom, and is listed with 12 atoms in its primitive cell. On its own mesh of k-points, that structure's gap is 1.0 eV in r²SCAN+rVV10 (a full calculation, which looks between those k-points, may find it up to 1 eV narrower, or closed).", "No moments survive from a start with parallel spins.", "The band gap is indirect, from a point near k = (0.09, 0, 0.24) to a point near k = (0, 0.45, 0.33). The least direct gap lies at a point near k = (0, 0.45, 0.27). Here k is in the reciprocal axes of the conventional cell."]}, "run_times": {"relaxation_and_ground_state": ["r²SCAN+rVV10 single point, 2 runs (3 atoms): 3 s (108 k-points) and 10 s (144 k-points, spin-polarised) on 4 vCPUs.", "r²SCAN+rVV10 relaxation, 2 runs (3 atoms): 6 s (144 k-points, 8 steps) and 7 s (600 k-points, 6 steps) on 4 vCPUs.", "r²SCAN+rVV10 single point with band energies, 3 runs (3 atoms, 144 k-points): from 4 s (bands at 35 k-points) to 6 s (bands at 15 k-points) on 4 vCPUs (Intel Xeon), summing to 16 s.", "r²SCAN+rVV10+SOC single point with band energies, 2 runs (3 atoms, 108 k-points): 8 s (bands at 12 k-points) and 10 s (with a search for the band edges over many further k-points) on 4 vCPUs (Intel Xeon).", "Together these used 4.0 vCPU-minutes."]}}